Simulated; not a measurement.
{"formula": "BaRh2B2", "space_group": "I4/mmm", "property": "surface energy and work function", "of": {"face": "(1 0 3)", "termination": "Rh, with B at 0.55 Å beneath it as cut"}, "method": {"name": "r²SCAN on a slab", "program": "dft", "known_error": "In our r²SCAN tests, work functions were 0.2 eV too low on average and up to 0.7 (37 faces of 16 crystals), and five elements' mean surface energies within 21% of measurement; compounds' are untested."}, "notes": ["Those differ slightly, which adds to the error of any difference between the runs, and can by itself fail a check.", "The surface stress is rough: in our test on one face of a metal, it went from 0.8 to 1.9 N/m with the mesh and the thickness.", "The slab is bare and stoichiometric. A learned potential (PET-OMat) chose its cut and starting positions, from which r²SCAN relaxed it. A reconstruction may have been missed, and no other thickness was tried."], "caution": "The crystal's structure or ground state is in some doubt; see the notes after the results.", "values": {"surface_energy_J_per_m2": 1.35, "work_function_eV": 3.23, "tensile_surface_stress_averaged_over_directions_N_per_m": 0.7, "outer_atoms_move_out_from_slab_middle_A": {"Rh": -0.26}}, "structure": {"cell": {"a": 3.909, "c": 11.441}, "sites": [["Ba", "2a", 0, 0, 0], ["Rh", "4d", 0, 0.5, 0.25], ["B", "4e", 0, 0, 0.3172]], "relaxed_in": "r²SCAN", "starting_structure": "a measured one from the Crystallography Open Database", "slab": {"atoms": 30, "thickness_A": 16.4, "surface_cell": {"a": 3.91, "b": 8.42, "gamma": 103.4}}}, "ground_state": {"method": "r²SCAN", "program": "dft", "energy_above_hull_meV_per_atom": 0, "magnetic_order": "none"}, "notes_on_the_results": {"notes": ["The cut breaks 18.7 Ba–Rh (3.46 Å), 12.5 Ba–B (3.47 Å), 6.2 Rh–B (2.10 Å), 6.2 Rh–Rh (2.76 Å) and 3.1 Ba–Ba (3.91 Å) bonds per nm², besides 6.2 Ba–B (3.63 Å) contacts, for the two new faces together.", "The remaining notes are on the crystal's structure and ground state.", "Learned potentials relaxed some other structures of this formula and put them higher, and DFT didn't calculate them, so one may still be lower."]}, "run_times": {"this_property": ["The learned potential PET-OMat, first guess at the structure, which DFT may not use (5 atoms): 10 s on 4 vCPUs (AMD EPYC).", "The learned potential PET-OMat, screening and relaxations of candidate slabs, 3 runs (at most 112 atoms): from 28 s (1 face) to 1.8 min (12 faces) on 16 vCPUs (AMD EPYC), summing to 3.0 min.", "r²SCAN relaxation in a fixed cell, 4 runs (cell with vacuum): from 25 s (20 atoms, 60 k-points, 6 steps) to 56 s (30 atoms, 50 k-points, 5 steps) on 16 vCPUs (AMD EPYC), summing to 2.6 min.", "r²SCAN single point (30 atoms, 100 k-points, cell with vacuum): 87 s on 16 vCPUs (AMD EPYC).", "r²SCAN single point, 5 runs: from 18 s (10 atoms, 1,200 k-points) to 60 s (40 atoms, 63 k-points, cell with vacuum) on 16 vCPUs (AMD EPYC), summing to 3.4 min.", "r²SCAN single point, 2 runs (5 atoms): 45 s (3,528 k-points) and 64 s (2,352 k-points) on 4 vCPUs (AMD EPYC).", "Together these used 2.9 vCPU-hours.", "These runs were for 4 cuts of its faces together."]}}